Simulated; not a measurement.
{"formula": "SrGa2O(BO3)2", "space_group": "R32", "property": "band gap", "method": {"name": "HSE06, without phonons or spin–orbit coupling, but for the values that name the coupling", "program": "dft", "known_error": "In our tests on crystals other than halides to which it gave 4 to 6 eV, HSE06 missed 14 measured band gaps by 0.4 eV on average, nearly always too narrow, and 28 edges of absorption by as much, either way."}, "notes": ["Coordinates of k are in the reciprocal axes of the conventional cell."], "caution": "The crystal's structure or ground state is in some doubt; see the notes after the results.", "values": {"band_gap_eV": 5.71, "gap_type": "indirect", "valence_top_at": "zone-boundary point k = (0.5, 0, 0.5)", "conduction_bottom_at": "Γ", "least_direct_gap_eV": 5.75, "least_direct_gap_at": "Γ", "band_gap_with_spin_orbit_eV": 5.71}, "structure": {"cell": {"a": 4.938, "c": 24.954}, "sites": [["Sr", "3a", 0, 0, 0], ["Ga", "6c", 0, 0, 0.4301], ["B", "6c", 0, 0, 0.2659], ["O", "3b", 0, 0, 0.5], ["O", "18f", 0.0384, 0.7434, 0.2685]], "relaxed_in": "r²SCAN", "starting_structure": "a calculated one from the Alexandria database"}, "ground_state": {"method": "r²SCAN", "program": "dft", "energy_above_hull_meV_per_atom": 46, "band_gap_eV": 4.53, "magnetic_order": "none"}, "notes_on_the_results": {"notes": ["Spin–orbit coupling doesn't change the gap in r²SCAN on this structure, and so is taken not to change HSE06's.", "The remaining notes are on the crystal's structure and ground state.", "Another structure of this formula, a measured one (COD 6000027) in space group Cmcm, lies 40 meV per atom below the crystal."]}, "run_times": {"this_property": ["HSE06 single point (12 atoms, 32 k-points): 8 s on 16 vCPUs (AMD EPYC).", "r²SCAN+SOC single point with band energies (12 atoms, 64 k-points, with a search for the band edges over many further k-points): 18 s on 16 vCPUs (AMD EPYC).", "Together these used 6.9 vCPU-minutes.", "Of these, the runs added for a study of the band edges with spin–orbit coupling (methods run: r²SCAN+SOC) used 4.8 vCPU-minutes.", "A calculation may also rest on runs that weren't added for it."]}}